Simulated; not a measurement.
{"formula": "LiBaPO4", "space_group": "P6_3", "property": "band gap", "method": {"name": "HSE06, without phonons or spin–orbit coupling, but for the values that name the coupling", "program": "dft"}, "notes": ["HSE06's band edges were sought on its k-mesh, at points where the ground state's bands lie at or near their edges, and where its own levels pointed to a narrower gap. So a place that symmetry doesn't fix is usually taken from those bands, and is only rough.", "Coordinates of k are in the reciprocal axes of the conventional cell."], "values": {"band_gap_eV": 6.47, "gap_type": "indirect", "valence_top_at": "M", "conduction_bottom_at": "Γ", "least_direct_gap_eV": 6.63, "least_direct_gap_at": "near k = (0, 0, 0.07)", "band_gap_with_spin_orbit_eV": 6.47}, "structure": {"cell": {"a": 5.114, "c": 8.702}, "sites": [["Li", "2b", "1/3", "2/3", 0], ["Ba", "2a", 0, 0, 0.192], ["P", "2b", "1/3", "2/3", 0.3955], ["O", "2b", "1/3", "2/3", 0.2175], ["O", "6c", 0.0518, 0.3756, 0.4503]], "relaxed_in": "r²SCAN", "starting_structure": "a calculated one, made by putting other elements into a structure from the Materials Project or the Crystallography Open Database and relaxing it with the learned potential PET-OMat"}, "ground_state": {"method": "r²SCAN", "program": "dft", "energy_above_hull_meV_per_atom": 8, "band_gap_eV": 5.33, "magnetic_order": "none"}, "notes_on_the_results": {"notes": ["Spin–orbit coupling doesn't change the gap in r²SCAN on this structure, and so is taken not to change HSE06's."], "on_the_method": {"known_error": "In our tests on 19 crystals other than halides to which it gave over 6 eV, HSE06 missed the measured gap, mostly an edge of absorption, by 0.65 eV on average, and was usually too narrow."}}, "run_times": {"this_property": ["HSE06 single point with band energies (14 atoms, 48 k-points, bands at 5 k-points): 30 s on 16 vCPUs (Intel Xeon).", "r²SCAN+SOC single point with band energies (14 atoms, 75 k-points, with a search for the band edges over many further k-points): 39 s on 16 vCPUs (Intel Xeon).", "Together these used 18 vCPU-minutes.", "Of these, the runs added for a study of the band edges with spin–orbit coupling (methods run: r²SCAN+SOC) used 10 vCPU-minutes.", "A calculation may also rest on runs that weren't added for it."]}}